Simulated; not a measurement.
{"formula": "NiGaAm3S7", "space_group": "P6_3", "property": "electric field gradients and quadrupole couplings", "method": {"name": "r²SCAN", "program": "our DFT code", "known_error": "In our tests on 74 crystals, none a known magnet or with a U, 83 quadrupole couplings lay typically 10% from the measured ones, but small ones can be far off, and in four salts with nearly degenerate d orbitals Fe's Mössbauer splittings were mostly 1.6 to 3 times too large."}, "notes": ["The gradients are for atoms at rest. Vzz is the tensor's principal value of largest size. A coupling is the size of eQVzz/h, for the isotope's tabulated quadrupole moment Q (Stone, IAEA, INDC(NDS)-0833, 2021). A site's number counts its element's sites in the structure's order.", "Spin–orbit coupling is left out, which can move the gradients at and beside Am. In our tests it moved some heavy elements' by next to nothing, and Bi's in Bi₂Se₃ by over half.", "The gradient at Ni is less sure than the known error says. In our repeats of gradients over 0.3 × 10²¹ V/m² that passed our other checks, our DFT code's and VASP's sizes differed by over a quarter at 17 of 48 sites of Ni and 12 of 44 of Ir, against 4% of all others.", "The remaining notes are on the crystal's structure and ground state.", "Nearly all the compounds of Am from which the hull is built are copies of like elements' compounds, so a missing competing phase is likelier than usual.", "A partly filled 5f shell has several states in r²SCAN, and a calculation can end in one that is up to 0.1 eV per atom above the lowest, with another gap and another ranking of the magnetic orders. In our tests against measurement, r²SCAN bound trivalent americium too weakly, by about 0.8 eV for each Am atom, and tetravalent by 0.4. So it can make americium divalent where it really isn't.", "The ground state's moments on americium are the spins alone, without the orbital moments that spin–orbit coupling brings. In trivalent americium, the usual kind, the orbital moment cancels the spin, so americium may really have no moment.", "r²SCAN puts the filled 5f levels of americium too high and the empty ones too low, so the real gap may be much wider than r²SCAN's.", "With spin–orbit coupling a gap in r²SCAN is usually too narrow, so it needn't be nearer the real one than the gap without.", "r²SCAN can choose the wrong magnetic order, or give one to a crystal that really has none."], "caution": "Some of these results are doubtful; see the notes after them.", "values": {"sites": {"Ni": {"Vzz_1e21_V_per_m2": 1.41, "asymmetry": 0.0, "isotope": "61Ni", "quadrupole_coupling_size_MHz": 5.54, "highest_NQR_line_MHz": 2.77}, "Ga": {"Vzz_1e21_V_per_m2": 1.02, "asymmetry": 0.0, "Vzz_axis": "along c (towards a neighbouring S)", "isotope": "69Ga", "quadrupole_coupling_size_MHz": 4.23, "highest_NQR_line_MHz": 2.12}, "Am": {"Vzz_1e21_V_per_m2": null}, "S1": {"Vzz_1e21_V_per_m2": 7.79, "asymmetry": 0.0, "isotope": "33S", "quadrupole_coupling_size_MHz": 13.1, "highest_NQR_line_MHz": 6.54}, "S2": {"Vzz_1e21_V_per_m2": 6.33, "asymmetry": 0.19, "isotope": "33S", "quadrupole_coupling_size_MHz": 10.6, "highest_NQR_line_MHz": 5.34}, "S3": {"Vzz_1e21_V_per_m2": 4.92, "asymmetry": 0.86, "isotope": "33S", "quadrupole_coupling_size_MHz": 8.25, "highest_NQR_line_MHz": 4.61}}}, "structure": {"cell": {"a": 9.768, "c": 6.229}, "sites": [["Ni", "2a", 0, 0, 0], ["Ga", "2b", "1/3", "2/3", 0.0913], ["Am", "6c", 0.1464, 0.7705, 0.6617], ["S", "2b", "1/3", "2/3", 0.454], ["S", "6c", 0.0911, 0.5194, 0.9415], ["S", "6c", 0.0942, 0.871, 0.26]], "relaxed_in": "r²SCAN", "starting_structure": "a guess, made by putting other elements into another crystal's structure, with its cell estimated from like compounds, by learned potentials and a fit to DFT's volumes"}, "ground_state": {"method": "r²SCAN", "program": "our DFT code", "energy_above_hull_meV_per_atom": 27, "magnetic_order": "ferrimagnetic"}, "notes_on_the_results": {"notes": ["In 10²¹ V/m², Vzz comes out as +21.2 (asymmetry 0.59) at Am. That isn't given as a value, since the f shell may be partly filled, and this calculation can't be relied on for which of its orbitals are filled.", "By Löwdin's projections, Ga's p orbital along the axis of Vzz holds 0.58 electrons, and the two across it 0.57 each on average. These counts move charge from anions to cations, so they compare only between sites with like neighbours, and to about 0.03 electron. In our tests an imbalance of under 0.2 electron followed the gradient poorly.", "The gradients are those of the magnetic state, whose order, uneven filling of the orbitals or slight distortion can give a site a gradient or an asymmetry that the structure's symmetry forbids. Where it makes a site's atoms differ, the largest is given. Vzz runs from −0.23 to +1.02 at Ga, from +0.43 to +1.41 at Ni, from −19.0 to +21.2 at Am, from +7.37 to +7.79 at S1 and from +4.08 to +4.92 at S3. An NQR line leaves out the hyperfine field of that order, which would split it.", "Where the asymmetry is near 1, Vzz's sign and axis say little.", "The remaining notes are on the crystal's structure and ground state.", "In its magnetic order, a distortion shifts atoms by up to 0.02 Å, which is averaged out in the structure that is given."]}, "run_times": {"this_property": ["Our DFT code, r²SCAN single point with electric field gradients (24 atoms, 72 k-points, spin-polarised): 4.8 min on 16 vCPUs (Intel Xeon).", "Our DFT code, r²SCAN single point (24 atoms, 72 k-points, spin-polarised): 60 s on 16 vCPUs (AMD EPYC).", "Together these used 92 vCPU-minutes."]}}